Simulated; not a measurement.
{"formula": "Cs2LiTiF6", "space_group": "C2/m", "property": "refractive index and optical absorption", "method": {"name": "r²SCAN+U by independent particles, moved to HSE06's gap, without excitons, local fields, phonons or spin–orbit coupling", "program": "dft", "known_error": "We have no test on magnets, and in our tests on 54 other crystals with direct gaps over 1.2 eV, it missed the refractive index measured below the gap by 3% on average."}, "notes": ["In a magnet one shift for all transitions is crude, and those within an ion's own shell, which colour many such crystals, are missing.", "The onsets share the error of HSE06's gap. In our tests on 44 magnetic insulators of 3d metals, HSE06 missed the measured gap, mostly an edge of absorption, by 0.7 eV on average, and was usually too wide.", "Coordinates of k are in the reciprocal axes of the conventional cell.", "The remaining notes are on the crystal's structure and ground state.", "In our tests on five chlorides and bromides, the gap in r²SCAN with a U was up to 1.5 eV too narrow. We have tested no fluoride, whose gap may be several eV too narrow.", "r²SCAN+U can choose the wrong magnetic order, or give one to a crystal that really has none.", "A U can give moments to a compound with one d electron that really has none, as it does the metal SrVO₃, and VO₂, whose ions really pair.", "With a U, an order of the d orbitals can distort a crystal far more than it really does."], "caution": "Some of these results are doubtful; see the notes after them.", "structure": {"cell": {"a": 10.854, "b": 6.277, "c": 5.151, "beta": 91.26}, "sites": [["Cs", "4i", 0.3312, 0, 0.7818], ["Li", "2a", 0, 0, 0], ["Ti", "2c", 0, 0, 0.5], ["F", "4i", 0.1402, 0, 0.2535], ["F", "8j", 0.0694, 0.2162, 0.7364]], "relaxed_in": "r²SCAN+U (U = 1.4 eV on Ti)", "starting_structure": "a calculated one, made by putting other elements into a structure from the Materials Project or the Crystallography Open Database and relaxing it with the learned potential PET-OMat"}, "values": {"refractive_index_at_long_wavelengths": 1.5, "electronic_permittivity": 2.26, "refractive_index_at_589_nm": 1.51, "refractive_index_at_589_nm_by_polarisation": {"at 16° from a": 1.51, "along b": 1.51, "at 17° from c": 1.52}, "birefringence_at_long_wavelengths": 0.014, "birefringence_at_589_nm": 0.015, "abbe_number": 75, "onset_of_direct_absorption_at_1_per_μm_eV": 7.69, "onset_above_band_gap_eV": 4.42, "onset_of_direct_absorption_at_10_per_μm_eV": 8.04, "direct_absorption_at_589_nm_per_μm": 0, "efficiency_of_an_ideal_solar_cell_0.5_μm_thick_by_direct_absorption_percent": 0.3}, "ground_state": {"method": "r²SCAN+U", "program": "dft", "energy_above_hull_meV_per_atom": 20, "magnetic_order": "ferromagnetic", "kind_of_order_is_decided_in_this_method": false}, "notes_on_the_results": {"notes": ["Every transition is moved up by 1.27 eV, which makes the least direct gap 3.28 eV, as in HSE06. That is also its band gap.", "The transition across r²SCAN+U's least direct gap, at the zone-boundary point k = (1, 0, −0.5), is forbidden or nearly so: its Kane energy 2|p|²/m is under 0.01 eV. No transition at that point up to 3.0 eV higher has a mean Kane energy of 1 eV.", "Direct absorption that is under 1 per μm, but can still matter in a thick piece, begins at the least direct gap of 3.28 eV.", "Some polarisation reaches 1 per μm at 3.31 eV, but from 3.38 to 6.77 eV none does, and only at 7.95 eV do they all. The first polarisation lies nearly perpendicular to the ab plane and the last at 38° from a, 49° apart. In between, the strongest absorption falls back to 0.00 per μm, at 3.58 eV.", "Up to 10 eV, the mean ε₂, smoothed by 0.1 eV, has peaks of 0.78 at 8.3 eV and 0.93 at 9.0 eV.", "A weaker band lies below the main absorption, and the onset at 1 per μm may be either's.", "The remaining notes are on the crystal's structure and ground state.", "The crystal's relaxation began in space group P-3m1 with 10 atoms in the primitive cell, and didn't keep that symmetry.", "The magnetic order is undecided, since the lowest states are too close to rank with confidence."]}, "run_times": {"this_property": ["HSE06 single point with band energies (10 atoms, 50 k-points, bands at 4 k-points, spin-polarised): 57 s on 16 vCPUs (AMD EPYC).", "r²SCAN+U single point with independent-particle optics (10 atoms, 216 k-points, 79 bands, k·p interpolation between the k-points, spin-polarised): 41 s on 16 vCPUs (Intel Xeon).", "r²SCAN+U single point with independent-particle optics (10 atoms, 216 k-points, 1 k-point for the optics, 21 empty bands, spin-polarised): 31 s on 16 vCPUs (Intel Xeon).", "Together these used 34 vCPU-minutes."]}}